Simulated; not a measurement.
{"fragment": "SiH2I", "formula": "SiH2I", "covered_by": "Si*, 3 in the cell, or 2.6 a nm²", "face": "NiSi(111)", "about": "Part of a network of reactions for the thermal atomic layer deposition of NiSi on itself. The slab was cut from the crystal at rev-vdW-DF2's lattice (a = 5.156, b = 3.364, c = 5.600 Å), and is 8.2 Å thick, with its lowest 57% of atoms held and Ni and Si outermost. In rev-vdW-DF2 it had the lowest surface energy, by only 1 to 3%, of 39 endings of 9 low-index faces that aren't polar, each in its smallest cell, at chemical potentials midway between those of the film's equilibria with its two neighbouring solids. In rev-vdW-DF2's tests of this slab with Cl, CO and an adatom, a finer k-mesh than the energies' moved an energy of adsorption by up to 0.01 eV (0.8%), a wider cell (where the site was the same) by 0.009 eV (0.7%), and more held layers by 0.03 eV (2.3%), where the percentages are of those energies' mean size.", "method": "Plane-wave PAW DFT in our DFT code. rev-vdW-DF2 made the structures and vibrations, from starts that learned potentials proposed, and r²SCAN+rVV10, optB88-vdW and RPBE are single points on those structures. optB88-vdW is close kin to rev-vdW-DF2, so their agreement shows little. RPBE has no dispersion, so it binds large fragments too weakly, to the slab and to each other. A star marks what is adsorbed. Energies are electronic, with no zero-point energy unless they say so. PET-MAD ran with D3 dispersion. The slab is Ni42Si48, with its lowest 51 atoms held, in a cell of 1.16 nm² by 25 Å, with a dipole correction. Its k-mesh is 2×2 shifted for structures and 3×3 shifted for energies, which are extrapolated from a Gaussian smearing of 0.2 eV. Each energy had a search for lower electronic states. rev-vdW-DF2's also tested for a magnet, and the other methods have spin only where it found one. In a bond or a structure the slab's atoms are marked (s) and the layer's (l), and z is from the slab's highest atom under the layer alone. Atoms count as bonded within 1.22 times the sum of their covalent radii plus 0.1 Å, and hollows of different stacking aren't told apart. Wavenumbers are with the slab held still, so by the reduced mass the stretch of a bond to one of its atoms is too low, by up to about half where that atom is much the lighter. The layer is held still too, so the stretch of a heavy atom's bond to one of its light atoms can be several times too low. The layer serves as the surface. Its atoms stay near their places in the lowest arrangement found in which all touch the slab, and none of the slab's moves by over about 1.8 Å. Each energy is taken against that layer alone. Whatever the equation names is added to the whole layer. Whether such a layer would form, or last at a process's temperature, isn't tested here.", "the_layer_alone_in_rev-vdW-DF2": {"copies_by_their_bonds": {"Si to 2 Ni and 3 Si": 3}}, "known_errors": ["Against 9 binding energies of H, O and small molecules on Ru, Rh and Ir, derived from measurements, the mean absolute error was 0.33 eV (29% of the mean size) in rev-vdW-DF2, 0.49 (43%) in r²SCAN+rVV10, 0.33 (29%) in optB88-vdW and 0.29 (25%) in RPBE. In rev-vdW-DF2, all of them were too strong. RPBE's error is mostly that of NH₃ and two alkanes, which it binds too weakly or not at all. In rev-vdW-DF2, 7 differences between them of over 0.2 eV (0.61 on average) were 25% off, and 100% had the right sign. So rev-vdW-DF2 missed our pass mark (0.2 eV and 25%, with differences under 50% off and 85% right in sign). Trends between faces are barely tested. No measured case had a halogen, a precursor or a large ligand, or was on Mo or a compound.", "That check is of clean faces. Among spectators only two values were checked, water's binding among O on Ru and CO's barrier to burning among O on Rh (with 0.44 of a layer, against the measured 0.5), and the mean absolute error was 0.18 eV (20% of the mean size) in rev-vdW-DF2, 0.33 (37%) in r²SCAN+rVV10, 0.18 (21%) in optB88-vdW and 0.27 (30%) in RPBE. These are too few for a pass.", "A lower arrangement may exist. A fragment that is no step's reactant has seldom had such a start.", "Of 161 random states and tops on covered faces, a search twice as long from another seed found one lower by over 0.1 eV for 29 (18%), by 1.12 eV at most, and only a higher one for 25. It found one for 1 of the 2 that had none.", "In 14 random cases with no spin in the narrower cells, VASP's r²SCAN+rVV10 gave the saddles' heights over their two ends within 0.008 eV of this program's on average (1.0% of their mean size), and 0.04 eV at worst."], "search": "The learned potential PET-MAD relaxed 40 starts, and then 16 changes to the lowest. Another learned potential relaxed the lowest again, with more starts. DFT relaxed 5 of the proposed structures.", "reaction": "SiH4(g) + HI(g) → SiH2I* + 1.5 H2(g)", "its_energy_eV": {"covered": {"rev-vdW-DF2": -1.49, "r²SCAN+rVV10": -1.59, "optB88-vdW": -1.55, "RPBE": -0.88, "range": "0.71 eV, 52% of their mean size (0.10 eV without RPBE)", "signs": "agree"}, "clean": {"rev-vdW-DF2": -1.83, "r²SCAN+rVV10": -1.95, "optB88-vdW": -1.88, "RPBE": -1.16}}, "rise_from_the_clean_face_eV": {"rev-vdW-DF2": 0.34, "r²SCAN+rVV10": 0.36, "optB88-vdW": 0.33, "RPBE": 0.28, "range": "0.08 eV, 24% of their mean size (0.03 eV without RPBE)", "signs": "agree"}, "in_rev-vdW-DF2": {"bonded": "Si to 1 Si", "bonded_on_the_clean_face": "Si to 1 Si", "bonds_to_the_slab_Å": {"Si1–Si(l)": [2.35]}, "own_bonds_Å": {"Si1–H2": 1.49, "Si1–H3": 1.49, "Si1–I4": 2.48}, "bader_charge_e": 0.01, "bader_charges_e": {"Si1": 1.76, "H2": -0.63, "H3": -0.62, "I4": -0.51}, "work_function_eV": {"the_layer_alone": 4.85, "with_it": 4.83}, "wavenumbers_cm-1": "12 26 59 68 261 345 392 621 705 874 2133 2155", "structure_Å": "Si1 0.00 0.00 2.69; H2 1.41 0.49 2.81; H3 -0.26 -1.06 3.71; I4 -1.48 1.92 3.24; Si(l) -0.29 -0.91 0.54"}, "run_times": ["a search for a fragment's layers with the learned potential PET-MAD (111 atoms): 1,681 s on 16 vCPUs (AMD EPYC).", "anneals by molecular dynamics, and relaxations with a learned potential, and not DFT (93 atoms): 109 s on one shared H100.", "relaxations with a learned potential, and not DFT, 2 runs (93 to 97 atoms): 1 to 16 s each on one shared H100.", "rev-vdW-DF2 relaxation of a slab in our DFT code, 7 runs (93 to 97 atoms): 56 to 243 s each on 16 vCPUs (AMD EPYC, Intel Xeon).", "rev-vdW-DF2 single point on a slab in our DFT code, with a search for lower electronic states, 3 runs (93 to 97 atoms): 19 to 1,000 s each on 16 vCPUs (AMD EPYC, Intel Xeon).", "a search for a fragment's poses with the learned potential PET-MAD (97 atoms): 220 s on 16 vCPUs (AMD EPYC).", "r²SCAN+rVV10 single point on a slab in our DFT code, with a search for lower electronic states, 2 runs (93 to 97 atoms): 116 to 191 s each on 16 vCPUs (AMD EPYC, Intel Xeon).", "optB88-vdW single point on a slab in our DFT code, with a search for lower electronic states, 2 runs (93 to 97 atoms): 39 to 102 s each on 16 vCPUs (AMD EPYC).", "RPBE single point on a slab in our DFT code, with a search for lower electronic states, 2 runs (93 to 97 atoms): 47 to 79 s each on 16 vCPUs (AMD EPYC, Intel Xeon).", "rev-vdW-DF2 force constants of an adsorbate by finite differences in our DFT code (97 atoms): 627 s on 16 vCPUs (Intel Xeon)."]}